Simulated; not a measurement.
{"formula": "In5As3S3", "space_group": "Pmm2", "property": "refractive index and optical absorption", "method": {"name": "r²SCAN+rVV10 by independent particles, moved to HSE06's gap, without excitons, local fields, phonons or spin–orbit coupling", "program": "dft", "known_error": "In our tests on 54 crystals with direct gaps over 1.2 eV, it missed the refractive index measured below the gap by 3% on average, while Abbe numbers were about a quarter too high, and absorption near the edge was often only half the measured."}, "notes": ["The onsets share the error of HSE06's gap. In our tests on 150 semiconductors to which it gave 1 to 4 eV, HSE06 missed the measured gap by 0.3 eV on average, and was up to about 1 eV too narrow in ionic ones."], "caution": "Some of these results are doubtful; see the notes after them.", "structure": {"cell": {"a": 4.167, "b": 12.451, "c": 5.933}, "sites": [["In", "1a", 0, 0, 0], ["In", "2g", 0, 0.3485, 0.0274], ["In", "2h", 0.5, 0.1768, 0.5052], ["As", "1c", 0.5, 0, 0.2634], ["As", "2g", 0, 0.1779, 0.7669], ["S", "1b", 0, 0.5, 0.7775], ["S", "2h", 0.5, 0.3461, 0.2776]], "relaxed_in": "r²SCAN+rVV10", "starting_structure": "a calculated one, made by putting other elements into a structure from the Materials Project or the Crystallography Open Database and relaxing it with the learned potential PET-OMat"}, "values": {"refractive_index_at_long_wavelengths": 2.83, "electronic_permittivity": 8.03, "refractive_index_at_589_nm": 3.1, "refractive_index_at_589_nm_by_polarisation": {"along a": 2.95, "along b": 3.16, "along c": 3.19}, "birefringence_at_long_wavelengths": 0.036, "birefringence_at_589_nm": 0.241, "abbe_number": null, "onset_of_direct_absorption_at_1_per_μm_eV": 1.24, "onset_above_band_gap_eV": 0.24, "onset_of_direct_absorption_at_10_per_μm_eV": 2.69, "direct_absorption_at_589_nm_per_μm": 6.0, "efficiency_of_an_ideal_solar_cell_0.5_μm_thick_by_direct_absorption_percent": 26.3}, "ground_state": {"method": "r²SCAN+rVV10", "program": "dft", "energy_above_hull_meV_per_atom": 55, "magnetic_order": "none"}, "notes_on_the_results": {"notes": ["Every transition is moved up by 0.36 eV, which makes the least direct gap 1.00 eV, as in HSE06. That is also its band gap.", "The transition across r²SCAN+rVV10's least direct gap, at Γ, is allowed: its Kane energy 2|p|²/m is 2.15 eV, as a mean over polarisations (6.5 along a, 0.00 along b and 0.00 along c).", "Some polarisation reaches 1 per μm at 1.03 eV, and at 1.50 eV all of them do, a spread of 0.48 eV. By axis, it is first reached at 1.03 eV along a, 1.48 eV along b and 1.50 eV along c.", "Up to 8 eV, the mean ε₂, smoothed, has a peak of 14 at 5.2 eV.", "Light of 589 nm lies above the direct gap, so the index there is the real part of a complex one, which we haven't tested and which can change fast with the wavelength. The mean index rises by 0.1789 from 656 to 486 nm, for an Abbe number of 11.7, which doesn't count, since the crystal absorbs at or near those wavelengths.", "Sunlight (AM1.5G) offers 48.3 mA/cm² above the band gap of 1.00 eV, of which a film 500 nm thick on a mirror, with no reflection at its front, absorbs 40.6. With only the radiative loss of a perfect absorber with that gap, a film's efficiency would be 26.3%.", "The remaining notes are on the crystal's structure and ground state.", "At its size, the gap in r²SCAN+rVV10 is typically 20 to 40% too narrow, by our tests, and can be under half the real one."]}, "run_times": {"this_property": ["HSE06 single point with band energies (11 atoms, 64 k-points, bands at 1 k-point): 29 s on 16 vCPUs (AMD EPYC).", "r²SCAN+rVV10 single point with independent-particle optics, 2 runs (11 atoms, 96 k-points): 37 s (1 k-point for the optics, 18 empty bands) and 7.0 min (55 empty bands) on 4 vCPUs (AMD EPYC).", "Together these used 38 vCPU-minutes."]}}